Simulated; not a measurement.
{"formula": "HfV6Sn4", "space_group": "R-3m", "property": "orbital make-up of the electronic states", "method": {"name": "r²SCAN, with Löwdin's projections of the states", "program": "our DFT code", "known_error": "In our tests on 61 crystals, our DFT code and VASP agreed within 0.05 eV on a centre and 1 point on a share nine times in ten, but another choice of orbitals often changes a share by 10 to 60% of itself, and typically moves a centre by 0.1 eV, or by 0.3 for an early metal's d and 0.7 for a metal's p."}, "notes": ["Our DFT code projects the states on free atoms' orbitals, made orthogonal by Löwdin's method, and our own script averages over energy, so counts and shares are approximate.", "A shell's centre is the mean energy of the middle 80% of its filled states, over all its element's atoms, and its marks are the means around their 10% and 90% points. Its count includes its share of the bonds, so a formally empty shell has one too.", "Energies are from the Fermi level, and states are counted down to −17 eV. A shell may have gaps between its marks, so its centre is a mean and needn't be a level. Weight in a distant band can pull a mark far out, and the centre too.", "Densities of states are of both spins, and are converged to about 5%, except beside narrow peaks and in dips. Those at the Fermi level are averaged over about 0.1 eV, so beside a steep edge they take in its tail.", "The rest of the states lies in shells that aren't named, such as most elements' outer s, or in no orbital, as between the atoms. Most metals' empty p shells aren't projected on, so their neighbours' counts and shares take in part of that weight.", "These states are calculated without spin–orbit coupling, which would split Hf 5d and Sn 5p.", "The remaining notes are on the crystal's structure and ground state.", "r²SCAN can give a metal moments that are too large, or that the real one lacks, and can choose the wrong order."], "caution": "The crystal's structure or ground state is in some doubt; see the notes after the results.", "values": {"filled_shells": {"Hf 5d": {"electrons_per_atom": 3.2, "centre_eV": -2.44, "lower_mark_eV": -6.7, "upper_mark_eV": -0.8}, "V 3d": {"electrons_per_atom": 4.0, "centre_eV": -1.67, "lower_mark_eV": -3.7, "upper_mark_eV": -0.5}, "Sn 5s": {"electrons_per_atom": 1.3, "centre_eV": -8.35, "lower_mark_eV": -10.1, "upper_mark_eV": -4.5}, "Sn 5p": {"electrons_per_atom": 3.1, "centre_eV": -3.45, "lower_mark_eV": -6.3, "upper_mark_eV": -1.5}}, "states_at_the_fermi_level_per_eV_per_atom": 0.43, "mean_states_per_eV_per_atom_in_ranges_from_the_fermi_level": {"−1.5 to 0 eV": 0.89, "−0.3 to 0 eV": 0.44, "0 to 0.3 eV": 0.57, "0 to 1.5 eV": 1.06}, "shares_at_the_fermi_level_percent": {"V 3d": 84, "Hf 5d": 6, "Sn 5p": 5, "the rest": 5}, "states_at_the_fermi_level_per_eV_per_atom_of_its_element": {"Hf 5d": 0.29, "V 3d": 0.66, "Sn 5s": 0.005, "Sn 5p": 0.056}}, "structure": {"cell": {"a": 5.494, "c": 21.807}, "sites": [["Hf", "3a", 0, 0, 0], ["V", "18h", 0.1531, 0.8469, 0.4389], ["Sn", "6c", 0, 0, 0.1298], ["Sn", "6c", 0, 0, 0.3296]], "relaxed_in": "r²SCAN", "starting_structure": "a calculated one from the Open Quantum Materials Database"}, "ground_state": {"method": "r²SCAN", "program": "our DFT code", "energy_above_hull_meV_per_atom": 55, "magnetic_order": "ferrimagnetic", "kind_of_order_is_decided_in_this_method": false}, "notes_on_the_results": {"notes": ["Within 1.5 eV of the Fermi level the density of states, per eV and atom and averaged over about 0.1 eV, is highest (1.72) at +1.45 eV. Within 1.5 eV of the Fermi level it is lowest (0.41) at −0.10 eV.", "The remaining notes are on the crystal's structure and ground state.", "The magnetic order is undecided, since the lowest states are too close to rank with confidence.", "In its magnetic order, a distortion strains the crystal by up to 0.4% and shifts atoms by up to 0.03 Å, which is averaged out in the structure that is given."]}, "run_times": {"this_property": ["Our DFT code, r²SCAN single point with density of states (11 atoms, 8×8×8 k-mesh, 14×14×14 k-mesh for the density of states, spin-polarised): 4.4 min on 16 vCPUs (AMD EPYC)."]}}